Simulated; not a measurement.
{"formula": "Ta3NbFe2", "space_group": "P4/mmm", "property": "optical response and colour of a metal", "method": {"name": "r²SCAN", "program": "dft", "known_error": "In our tests on 21 metals, its reflectance near 633 nm missed the measured one by 4 percentage points in the median, but by 19 to 28 in copper, TiN and AuAl₂, and in an earlier test by 38 in VN."}, "notes": ["The spectrum is that of independent particles, without local fields or spin–orbit coupling. The free electrons' damping isn't calculated, but taken as 0.1 eV. The transitions between bands are smeared by 0.1 eV, and their lifetimes, which would smooth peaks and dips, are left out.", "A reflectance is a flat surface's at normal incidence, and the colour is that of its mirror reflection in daylight. They and ε are means over polarisations. The film is free-standing and has that mean ε, and the sunlight is AM1.5G. The sphere is far smaller than the wavelength, and a value for a range is a mean over photon energy.", "These are the figures of the magnetic order that is given, and can change much with that order. The plasma energy and colour can be far off if the moments are false.", "The lowest plasmon is taken as the first energy at which ε₁ rises through zero with an ε₂ under 2, or under 5 if that zero is sharp. The strongest peak of energy loss can lie far higher. Over 8 eV ε₁ often grazes zero, so the plasmon can be many eV wide, and another zero could have counted. Its energy hasn't been tested against measurement.", "The remaining notes are on the crystal's structure and ground state.", "r²SCAN puts the magnetic metals Cr, Fe and Co too low in energy beside many of their compounds, so one that has been made can seem unstable, most of all where that element is among its competing phases.", "r²SCAN can give a metal moments that are too large, or that the real one lacks, and can choose the wrong order."], "caution": "The crystal's structure or ground state is in some doubt; see the notes after the results.", "values": {"unscreened_plasma_energy_of_free_electrons_eV": 4.44, "least_unscreened_plasma_energy_over_polarisations_eV": 2.09, "polarisation_of_plasmon_and_onset": "across c", "lowest_plasmon_eV": 21.07, "interband_onset_eV": null, "reflectance_percent": {"450 nm": 54, "550 nm": 54, "633 nm": 59, "650 nm": 60}, "permittivity_at_633_nm": {"ε1": -4.2, "ε2": 22}, "interband_ε2": {"0.5 eV": 90, "0.75 eV": 67, "1 eV": 61, "1.25 eV": 43, "1.5 eV": 33, "2 eV": 21, "3 eV": 19, "5 eV": 14}, "plasmonic_quality_−ε1/ε2_at_633_nm": 0.19, "colour_CIELAB": {"L*": 79, "a*": 3, "b*": 1, "C*": 3}, "sunlight_absorbed_by_an_opaque_piece_percent": 36, "daylight_through_a_10_nm_film_percent": 21, "width_of_hyperbolic_range_eV": 0.0, "absorption_of_a_small_sphere_in_water_um2_per_um3": {"400 to 700 nm": 13, "700 to 1350 nm": 3.7}, "mean_interband_ε2_from_800_to_2500_nm": 56}, "structure": {"cell": {"a": 3.138, "c": 9.565}, "sites": [["Ta", "1a", 0, 0, 0], ["Ta", "2g", 0, 0, 0.3159], ["Nb", "1d", 0.5, 0.5, 0.5], ["Fe", "2h", 0.5, 0.5, 0.158]], "relaxed_in": "r²SCAN", "starting_structure": "a calculated one from the Alexandria database"}, "ground_state": {"method": "r²SCAN", "program": "dft", "energy_above_hull_meV_per_atom": 72, "magnetic_order": "antiferromagnetic", "kind_of_order_is_decided_in_this_method": false}, "notes_on_the_results": {"notes": ["The free electrons' plasma energy is 4.44 eV (5.2 across c and 2.1 along c). The plasmon is given for light polarised across c, where the crystal conducts best. That polarisation's ε₁ first rises through zero at 2.47 eV, but with an ε₂ of 20 that is too damped to count as a plasmon. The lowest zero that is sharp, or has little loss, is the plasmon at 21.07 eV.", "For light polarised across c, the ε₂ of the transitions between bands is already over 1 at 0.3 eV, the lowest energy that is looked at, so no onset is given. A clear window, in which it stays under 1 just above the plasmon, is looked for only where the plasmon lies under 5 eV.", "At 633 nm, depending on the polarisation, it reflects 60% across c and 57% along c, a contrast of 3 points.", "The absorption of a small sphere of it in water has no strong, clear peak between 0.5 and 5 eV, but rises to 38 μm² per μm³ by 5 eV. The sphere's plasmon needs ε₁ near −3.5 and a small ε₂.", "From 2.04 eV to 2.47 eV, ε₁ is negative for one polarisation and positive for another, and that is the widest of several such stretches. But to count as hyperbolic it has to be larger in size than ε₂ in both, and no such range is 0.05 eV wide. Within that stretch it comes nearest at 2.23 eV, where ε is −1.5 + 19i across c and 1.5 + 22i along c.", "The remaining notes are on the crystal's structure and ground state.", "The magnetic order is undecided, since the lowest states are too close to rank with confidence."]}, "run_times": {"this_property": ["r²SCAN single point with independent-particle optics (12 atoms, 484 k-points, 242-point k-mesh for the optics, 204 bands, k·p interpolation between the k-points, spin-polarised): 1.7 min on 16 vCPUs (AMD EPYC)."]}}